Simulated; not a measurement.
{"formula": "NSe2", "space_group": "P1", "property": "a calculation that gave no result", "of": {"calculation": "the phonons' Boltzmann equation", "settings": {"functional": "r2SCAN", "temperature": 300, "grain": 100}}, "method": {"name": "the phonons' Boltzmann equation, for the crystal as relaxed in r²SCAN+rVV10", "program": "dft"}, "notes": ["The remaining notes are on the crystal's structure and ground state.", "The gap in r²SCAN+rVV10 is typically 20 to 30% too narrow, by our tests."], "caution": "The crystal's structure or ground state is in some doubt; see the notes after the results.", "structure": {"cell": {"a": 4.513, "b": 5.789, "c": 7.069, "alpha": 68.32, "beta": 78.97, "gamma": 90.04}, "sites": [["N", "1a", 0, 0, 0], ["N", "1a", 0.2155, 0.1086, 0.9667], ["Se", "1a", 0.3373, 0.0648, 0.4414], ["Se", "1a", 0.5075, 0.734, 0.6882], ["Se", "1a", 0.6919, 0.4179, 0.2838], ["Se", "1a", 0.8654, 0.5264, 0.5298]], "relaxed_in": "r²SCAN+rVV10", "starting_structure": "a calculated one from the Open Quantum Materials Database"}, "ground_state": {"method": "r²SCAN+rVV10", "program": "dft", "energy_above_hull_meV_per_atom": 62, "magnetic_order": "none"}, "notes_on_the_results": {"notes": ["The conductivity isn't settled, since the fitted force constants miss the harmonic forces by 15.6%, where the limit is 5%. That is a failure of the fit, which can come of displacing a loosely held atom too far, and isn't a finding about the crystal.", "The remaining notes are on the crystal's structure and ground state.", "The crystal's relaxation moved far from the starting structure."]}, "run_times": {"this_calculation": ["Drawing of randomly displaced supercells: 1 s on 4 vCPUs (AMD EPYC).", "r²SCAN+rVV10 single point, 194 runs: from 6 s (24 atoms, 12 k-points) to 14 s (30 atoms, 12 k-points) on 16 vCPUs (AMD EPYC), summing to 31 min.", "r²SCAN+rVV10 single point, 106 runs: from 9 s (18 atoms, 12 k-points) to 21 s (30 atoms, 6 k-points) on 4 vCPUs (AMD EPYC), summing to 28 min.", "r²SCAN DFPT permittivity and Born charges with their ground state (6 atoms, 144 k-points, further k-points of its own for the field's response): 61 s on 16 vCPUs (AMD EPYC).", "phono3py, harmonic phonons, after a fit of force constants to given forces (6 atoms, 2,145 q-points): 2.9 min on 16 vCPUs (AMD EPYC).", "Together these used 11 vCPU-hours."]}}